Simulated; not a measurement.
{"material": "amorphous SiO₂/largely crystalline HfO₂ with an oxide layer of 75% Ge and 25% Ba", "family": "dipole layers between amorphous silica and largely crystalline hafnia", "design": {"dopant": "Ba", "codopant": "Ge", "share": 75}, "added_cations_1e14_per_cm2": {"Ba": 1.81, "Ge": 5.44}, "method": "Learned potentials made this structure. NEP89 quenched the two films, and PET-MAD relaxed them, and then, with every mass set to 25 u, melted the middle of the stack at 5000 K, held it at 3200 K for 4.5 ps, cooled it to 1400 K in 9 ps and then to 100 K, and relaxed it. r²SCAN at 500 eV (PAW, Γ point, dipole correction) then relaxed it for up to 12 steps, towards 0.12 eV/Å. Atoms tagged 0 stayed where the potentials put them, and those tagged 2 moved as one body. The undoped stacks' and crystalline oxides' values were calculated beforehand in the DFT code, with the same PAW files. A threshold shift is the vacuum step of a blank, which is the same stack with a layer of HfO₂, less this stack's.", "check_against_measurements": "This method missed its check: for six elements, differences between mean shifts were 0.32 V off, where 0.25 was allowed and predicting no change gives 0.44. That supports a large change's direction, and not its size. The other quantities are unchecked. No measured shift was compared for Ba. No measured shift was compared for Ge.", "limits": "There is no silicon channel, gate metal or fixed charge, and the layer was put at the interface by hand. The potentials have no explicit long-range electrostatics. PET-MAD's energies favour large dipoles more than r²SCAN's do, so it probably exaggerates differences between layers. The slab's free faces can set its gap. The melt's height is fixed by an assumed volume for each oxide, which the added thickness mostly repeats.", "note": "This is one small glass. Its step scatters from glass to glass by 0.6 to 1.2 V, depending on the layer, so only the mean of many is a prediction. A state's shares are as the DFT code divides it among the atoms, and another division would give other shares.", "zero_of_the_shifts": "The blank only adds HfO₂ to HfO₂, which should shift nothing, yet its vacuum step lies 0.26 ± 0.05 V from that of the stack with no layer, for an unknown cause. So the zero of these shifts is unsure by about that much, and those from the blank were mostly more negative than the measured ones.", "threshold_shift_of_all_cells_V": {"mean": -0.513, "standard_error": 0.077, "cells": 126, "mean_from_the_stack_with_no_layer": -0.243}, "r2SCAN": {"vacuum_step_hafnia_less_silica_eV": -0.838, "slab_gap_eV": 3.817, "highest_filled_state_shares": {"O": 0.96, "Si": 0.0, "Hf": 0.04, "Ge": 0.0, "Ba": 0.0}, "lowest_empty_state_shares": {"O": 0.42, "Si": 0.0, "Hf": 0.55, "Ge": 0.02, "Ba": 0.0}, "threshold_shift_V": -0.189, "largest_force_left_eV_per_angstrom": 0.106, "dopants": {"Ba": {"effective_coordination_number": 5.57, "oxygen_bond_angstrom": 2.757, "share_of_its_oxygens_on_Si": 0.5, "share_of_its_oxygens_on_Hf": 0.57}, "Ge": {"effective_coordination_number": 4.08, "oxygen_bond_angstrom": 1.766, "share_of_its_oxygens_on_Si": 0.43, "share_of_its_oxygens_on_Hf": 0.48}}, "Si_O_Si_bridges": 39, "oxygens_on_one_Si": 18, "O_O_bonds": 0}, "structure_from_the_learned_potentials": {"cell_angstrom": [10.5, 10.5, 29.0], "elements": "O Si O Si O O O O O O Si O Si O O O O Si O Si O O O Si O O Si O O O O Si Si Si O O Si O Si O O O O O O O Si Si Si O Si O Si Si O Si O O O O Si O Si Si O O O O O O Si O O Hf O O O O O O O Hf O O Hf O O Hf Hf Hf Hf O O O O O Hf O O O O O Hf O Hf Hf Hf O Hf O Hf Hf O O O Hf O Hf Hf O O O O Hf O O O O O O Hf O O Hf O O Hf O O Hf Hf O O O Ge O Ge O O O O O O Ge Ba Ba O O Ge Ge O O O O O Ge", "tags": "1000110001011011010110111001100111110001110011100010011110000100000001001121121222111222111222112121122121211221121121122122122221122211211222111111111111111111111111", "positions_angstrom": [[1.484, 3.278, 10.033], [8.499, 0.38, 6.393], [6.005, 5.307, 7.985], [9.253, 5.872, 6.928], [7.068, 2.375, 11.926], [7.005, 3.9, 9.87], [2.183, 1.842, 8.174], [8.112, 10.235, 7.836], [0.698, 2.908, 6.253], [6.2, 9.115, 9.514], [9.8, 2.844, 7.1], [2.329, 5.613, 10.07], [1.026, 1.933, 9.27], [5.594, 0.103, 7.367], [4.032, 6.548, 11.559], [9.117, 0.918, 10.985], [1.512, 9.627, 7.842], [6.789, 8.652, 10.983], [10.091, 1.973, 8.437], [9.365, 7.399, 9.731], [4.304, 3.889, 9.69], [7.318, 10.379, 5.381], [6.793, 1.1, 9.629], [5.305, 6.36, 12.49], [7.087, 10.078, 11.757], [7.854, 5.862, 6.096], [1.434, 7.113, 6.079], [1.561, 7.342, 12.006], [2.79, 8.207, 9.807], [1.994, 0.681, 5.813], [9.397, 4.352, 7.467], [2.629, 6.985, 10.892], [1.754, 3.612, 13.046], [2.839, 4.124, 10.384], [9.835, 6.957, 13.471], [2.491, 0.621, 14.344], [5.011, 2.874, 6.178], [5.503, 6.865, 5.878], [4.252, 7.87, 5.886], [8.012, 7.695, 10.556], [6.111, 7.741, 12.135], [1.158, 0.664, 10.253], [9.069, 6.907, 8.191], [4.816, 9.271, 5.17], [10.192, 8.812, 9.921], [6.051, 4.937, 12.064], [7.235, 3.997, 11.476], [2.5, 8.381, 8.234], [2.096, 2.129, 6.569], [8.59, 2.023, 6.371], [4.824, 8.573, 17.069], [5.71, 4.23, 5.597], [5.738, 3.947, 8.861], [8.102, 4.493, 15.391], [8.631, 4.543, 12.033], [7.511, 1.014, 11.086], [6.153, 5.428, 17.898], [1.685, 7.072, 7.698], [0.053, 6.23, 5.96], [9.991, 10.393, 6.087], [1.025, 9.971, 6.312], [1.992, 6.058, 15.42], [6.66, 10.376, 8.548], [6.28, 5.552, 6.384], [3.852, 8.416, 7.352], [5.303, 1.534, 5.296], [3.381, 3.003, 6.144], [5.571, 2.79, 7.723], [1.128, 8.597, 5.484], [10.078, 6.183, 10.514], [5.718, 0.02, 5.743], [2.946, 6.941, 5.393], [3.055, 2.666, 19.094], [9.97, 2.484, 16.162], [6.322, 9.24, 22.01], [4.141, 7.232, 17.741], [2.82, 8.979, 19.023], [6.32, 3.993, 22.012], [8.069, 5.029, 20.17], [8.073, 3.667, 23.823], [8.072, 8.918, 23.823], [4.57, 5.107, 22.305], [9.947, 4.867, 18.42], [0.95, 0.046, 20.222], [1.229, 3.772, 18.923], [9.821, 9.241, 22.007], [1.079, 1.225, 23.77], [8.071, 10.356, 22.297], [1.384, 7.378, 14.058], [2.757, 0.547, 19.511], [9.881, 6.445, 19.592], [9.824, 1.266, 21.816], [4.573, 1.225, 23.77], [2.818, 3.994, 22.012], [1.174, 3.42, 16.81], [1.697, 0.566, 17.8], [4.572, 10.355, 22.298], [8.334, 3.74, 16.838], [1.069, 3.665, 23.83], [3.029, 3.702, 11.985], [9.383, 3.774, 14.71], [6.321, 6.517, 21.82], [2.821, 7.771, 23.402], [7.844, 6.082, 15.604], [2.821, 2.518, 23.397], [4.677, 3.973, 18.52], [9.822, 2.52, 23.398], [0.755, 8.605, 15.545], [1.359, 9.121, 17.423], [1.067, 8.918, 23.824], [1.071, 5.105, 22.305], [9.677, 0.448, 19.237], [8.237, 7.391, 19.082], [2.824, 1.271, 21.81], [5.174, 0.092, 14.389], [2.872, 6.88, 19.322], [4.567, 3.665, 23.826], [6.553, 6.445, 19.62], [5.75, 5.85, 15.854], [9.824, 3.99, 22.011], [8.064, 1.228, 23.767], [0.958, 7.374, 18.666], [1.077, 6.477, 23.774], [1.07, 10.357, 22.297], [7.785, 10.346, 19.938], [2.826, 6.521, 21.818], [2.82, 9.245, 22.015], [9.821, 6.517, 21.82], [8.073, 6.477, 23.776], [9.956, 9.524, 17.913], [8.324, 3.446, 18.787], [6.32, 1.267, 21.811], [4.572, 8.914, 23.823], [6.322, 7.769, 23.402], [2.604, 5.133, 18.041], [8.942, 1.545, 17.658], [9.822, 7.773, 23.399], [4.544, 5.384, 20.006], [1.23, 5.311, 20.222], [6.319, 2.52, 23.395], [8.073, 5.107, 22.303], [4.572, 6.474, 23.78], [4.252, 4.237, 16.4], [6.345, 2.988, 18.894], [9.918, 5.754, 12.21], [5.62, 8.143, 19.802], [6.113, 9.793, 19.511], [6.603, 4.081, 14.965], [4.711, 0.168, 20.139], [2.459, 3.588, 14.51], [0.907, 2.246, 12.82], [10.174, 2.547, 19.472], [3.072, 8.433, 13.814], [0.877, 0.734, 13.707], [4.905, 2.524, 13.883], [8.516, 8.646, 15.609], [3.52, 9.326, 16.372], [4.979, 6.159, 14.04], [10.4, 10.208, 10.95], [3.694, 9.81, 14.617], [5.752, 9.752, 17.773], [0.844, 4.906, 12.81], [0.324, 9.922, 12.651], [5.874, 7.886, 16.034], [10.201, 0.906, 14.997], [2.476, 4.556, 16.106]]}, "structure_after_r2SCAN": {"cell_angstrom": [10.5, 10.5, 29.0], "elements": "O Si O Si O O O O O O Si O Si O O O O Si O Si O O O Si O O Si O O O O Si Si Si O O Si O Si O O O O O O O Si Si Si O Si O Si Si O Si O O O O Si O Si Si O O O O O O Si O O Hf O O O O O O O Hf O O Hf O O Hf Hf Hf Hf O O O O O Hf O O O O O Hf O Hf Hf Hf O Hf O Hf Hf O O O Hf O Hf Hf O O O O Hf O O O O O O Hf O O Hf O O Hf O O Hf Hf O O O Ge O Ge O O O O O O Ge Ba Ba O O Ge Ge O O O O O Ge", "tags": "1000110001011011010110111001100111110001110011100010011110000100000001001121121222111222111222112121122121211221121121122122122221122211211222111111111111111111111111", "positions_angstrom": [[1.466, 3.285, 10.004], [8.499, 0.38, 6.393], [6.005, 5.307, 7.985], [9.253, 5.872, 6.928], [7.064, 2.355, 11.918], [7.004, 3.868, 9.853], [2.183, 1.842, 8.174], [8.112, 10.235, 7.836], [0.698, 2.908, 6.253], [6.21, 9.098, 9.492], [9.8, 2.844, 7.1], [2.305, 5.611, 9.983], [1.02, 1.931, 9.262], [5.594, 0.103, 7.367], [4.016, 6.51, 11.458], [9.093, 0.87, 10.946], [1.512, 9.627, 7.842], [6.778, 8.642, 10.97], [10.091, 1.973, 8.437], [9.365, 7.391, 9.72], [4.296, 3.9, 9.656], [7.318, 10.379, 5.381], [6.764, 1.092, 9.63], [5.262, 6.33, 12.42], [7.054, 10.064, 11.752], [7.854, 5.862, 6.096], [1.434, 7.113, 6.079], [1.513, 7.306, 11.911], [2.802, 8.221, 9.795], [1.994, 0.681, 5.813], [9.397, 4.352, 7.467], [2.611, 6.967, 10.828], [1.721, 3.588, 12.953], [2.826, 4.132, 10.332], [9.798, 6.94, 13.402], [2.466, 0.605, 14.239], [5.011, 2.874, 6.178], [5.503, 6.865, 5.878], [4.252, 7.87, 5.886], [8.037, 7.723, 10.57], [6.086, 7.703, 12.086], [1.147, 0.653, 10.227], [9.069, 6.907, 8.191], [4.816, 9.271, 5.17], [10.216, 8.788, 9.86], [6.022, 4.918, 12.005], [7.214, 3.97, 11.459], [2.5, 8.381, 8.234], [2.096, 2.129, 6.569], [8.59, 2.023, 6.371], [4.772, 8.553, 16.915], [5.71, 4.23, 5.597], [5.738, 3.947, 8.861], [8.074, 4.509, 15.252], [8.602, 4.523, 12.008], [7.492, 0.992, 11.08], [6.1, 5.385, 17.755], [1.685, 7.072, 7.698], [0.053, 6.23, 5.96], [9.991, 10.393, 6.087], [1.025, 9.971, 6.312], [1.942, 6.048, 15.304], [6.66, 10.376, 8.548], [6.28, 5.552, 6.384], [3.852, 8.416, 7.352], [5.303, 1.534, 5.296], [3.381, 3.003, 6.144], [5.571, 2.79, 7.723], [1.128, 8.597, 5.484], [10.042, 6.14, 10.467], [5.718, 0.02, 5.743], [2.946, 6.941, 5.393], [2.992, 2.659, 18.937], [9.926, 2.488, 16.027], [6.253, 9.236, 21.82], [4.094, 7.193, 17.561], [2.774, 8.945, 18.859], [6.251, 3.989, 21.821], [8.013, 5.03, 19.987], [8.004, 3.663, 23.632], [8.003, 8.915, 23.633], [4.501, 5.104, 22.115], [9.88, 4.854, 18.22], [0.898, 0.04, 20.033], [1.169, 3.758, 18.765], [9.752, 9.238, 21.817], [1.01, 1.221, 23.58], [8.002, 10.352, 22.107], [1.343, 7.37, 13.953], [2.706, 0.531, 19.329], [9.812, 6.433, 19.389], [9.755, 1.263, 21.626], [4.504, 1.221, 23.579], [2.749, 3.99, 21.822], [1.13, 3.399, 16.667], [1.683, 0.555, 17.616], [4.503, 10.351, 22.108], [8.225, 3.674, 16.664], [1.0, 3.661, 23.64], [3.017, 3.706, 11.924], [9.397, 3.835, 14.607], [6.252, 6.514, 21.63], [2.752, 7.767, 23.211], [7.814, 6.086, 15.525], [2.752, 2.514, 23.207], [4.625, 3.928, 18.375], [9.752, 2.517, 23.208], [0.702, 8.62, 15.399], [1.31, 9.11, 17.268], [0.998, 8.914, 23.634], [1.002, 5.102, 22.114], [9.62, 0.449, 19.085], [8.169, 7.354, 18.842], [2.755, 1.267, 21.62], [5.153, 0.054, 14.232], [2.812, 6.857, 19.148], [4.498, 3.661, 23.635], [6.489, 6.433, 19.448], [5.713, 5.844, 15.738], [9.755, 3.986, 21.821], [7.995, 1.224, 23.577], [0.899, 7.35, 18.474], [1.008, 6.474, 23.584], [1.001, 10.354, 22.106], [7.722, 10.343, 19.757], [2.757, 6.517, 21.627], [2.751, 9.242, 21.825], [9.752, 6.513, 21.63], [8.004, 6.473, 23.585], [9.919, 9.519, 17.777], [8.256, 3.438, 18.613], [6.25, 1.264, 21.621], [4.503, 8.911, 23.633], [6.253, 7.765, 23.212], [2.548, 5.117, 17.883], [8.9, 1.524, 17.507], [9.752, 7.769, 23.209], [4.482, 5.369, 19.838], [1.15, 5.312, 20.038], [6.25, 2.516, 23.205], [8.004, 5.103, 22.112], [4.502, 6.471, 23.589], [4.212, 4.2, 16.262], [6.287, 2.953, 18.747], [9.886, 5.727, 12.159], [5.578, 8.143, 19.594], [6.058, 9.798, 19.324], [6.585, 4.119, 14.777], [4.654, 0.164, 19.948], [2.415, 3.554, 14.416], [0.887, 2.22, 12.706], [10.118, 2.551, 19.3], [3.034, 8.414, 13.661], [0.854, 0.718, 13.612], [4.851, 2.5, 13.836], [8.462, 8.656, 15.536], [3.474, 9.3, 16.212], [4.876, 6.132, 13.952], [10.39, 10.178, 10.893], [3.668, 9.783, 14.462], [5.689, 9.761, 17.592], [0.82, 4.882, 12.718], [0.309, 9.884, 12.584], [5.839, 7.88, 15.887], [10.151, 0.917, 14.867], [2.434, 4.542, 15.982]]}, "run_times": ["melt and quench of 2 cells with the learned potential PET-MAD, 64 runs (166 atoms): 2,185 to 6,612 s each on 4 vCPUs (AMD EPYC, Intel Xeon).", "r²SCAN relaxation, 128 runs (166 atoms): 106 to 1,053 s each on 16 vCPUs (AMD EPYC, Intel Xeon).", "HSE06 single point, 4 runs (166 atoms): 388 to 528 s each on 16 vCPUs (AMD EPYC)."]}